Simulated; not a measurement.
{"formula": "TlSb3S5", "space_group": "P2_1/c", "property": "spin–orbit splittings at the band edges", "method": {"name": "r²SCAN with spin–orbit coupling", "program": "dft", "known_error": "In our tests on 11 semiconductors with no atom heavier than tellurium, r²SCAN's split-off energies were typically 5% under the measured ones (in Carrier and Wei, arXiv:cond-mat/0403409), while its gaps are usually too narrow, and its spin splittings have had only one test against measurement (Sakano et al., arXiv:1205.3005)."}, "notes": ["The bands, and so the gap, were made self-consistent with spin–orbit coupling, with no atom moved.", "The crystal has an inversion, which with time reversal keeps every level twofold, so no band's spins are split.", "Coordinates of k are in the reciprocal axes of the conventional cell.", "The remaining notes are on the crystal's structure and ground state.", "The gap in r²SCAN+rVV10 is typically 20 to 30% too narrow, by our tests."], "structure": {"cell": {"a": 7.247, "b": 15.568, "c": 8.985, "beta": 113.73}, "sites": [["Tl", "4e", 0.0096, 0.231, 0.0373], ["Sb", "4e", -0.0018, 0.0062, 0.2817], ["Sb", "4e", 0.4742, 0.5957, 0.1098], ["Sb", "4e", 0.4962, 0.1311, 0.9321], ["S", "4e", 0.2221, 0.0615, 0.6071], ["S", "4e", 0.2181, 0.6264, 0.8348], ["S", "4e", 0.2496, 0.053, 0.0041], ["S", "4e", 0.2943, 0.661, 0.2609], ["S", "4e", 0.3149, 0.2288, 0.3891]], "relaxed_in": "r²SCAN+rVV10", "starting_structure": "a measured one from the Crystallography Open Database"}, "values": {"r²SCAN_gap_without_the_coupling_eV": 1.74, "r²SCAN_gap_with_the_coupling_eV": 1.68, "valence_top_at": "near k = (0.19, 0, 0.06)", "conduction_bottom_at": "near k = (0.18, 0, 0.29)", "valence_spin_splitting_meV": 0, "valence_spin_splitting_coefficient_α_eV_Å": 0, "conduction_spin_splitting_meV": 0, "conduction_spin_splitting_coefficient_α_eV_Å": 0}, "ground_state": {"method": "r²SCAN+rVV10", "program": "dft", "energy_above_hull_meV_per_atom": 0, "magnetic_order": "none"}, "notes_on_the_results": {"notes": ["Without the coupling, neither edge is a threefold level that lies clear of the other bands, so no split-off energy is given."]}, "run_times": {"this_property": ["r²SCAN single point (36 atoms, 12 k-points): 20 s on 4 vCPUs (AMD EPYC).", "r²SCAN single point (36 atoms, 48 k-points): 18 s on 16 vCPUs (AMD EPYC).", "r²SCAN single point with band energies, 4 runs (36 atoms, 12 k-points): from 11 s (bands at 10 k-points) to 36 s (bands at 55 k-points) on 16 vCPUs (AMD EPYC), summing to 1.7 min.", "r²SCAN+SOC single point with band energies (36 atoms, 12 k-points, with a search for the band edges over many further k-points): 49 s on 16 vCPUs (AMD EPYC).", "Together these used 47 vCPU-minutes."]}}